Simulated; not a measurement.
{"formula": "SmTaO4", "space_group": "P2/c", "property": "band gap under pressure", "method": {"name": "r²SCAN, from cells of slightly less and more volume with the shape and atoms relaxed, at 0 K", "program": "our DFT code", "known_error": "In our tests of r²SCAN on nine mostly stiff crystals without moments, the gap's dE/d ln V was on average 1.0 eV from the measured one and its dE/dP 7 meV per GPa, though a soft crystal's error per GPa can be many times that; none of those tests used our PAW files with 4f in the core."}, "notes": ["With 4f held in the core, the band edges are those of the other electrons, and the real crystal may have a 4f level between them.", "The slopes leave out spin–orbit coupling, which can change them.", "The remaining notes are on the crystal's structure and ground state.", "Sm is calculated as trivalent, with its 4f electrons held in the core, so their moment and levels are left out. Its PAW file is pslibrary's, regenerated with an added f projector that was set by agreement with VASP.", "Sm's empty 4f level may really lie below the conduction band, and narrow the gap.", "The gap in r²SCAN is usually too narrow, unless a real 4f level lies inside it.", "The ground state's values with spin–orbit coupling are our DFT code's without it, plus the changes that VASP finds in r²SCAN, since our DFT code can't add it with our PAW files that hold 4f electrons in the core."], "structure": {"cell": {"a": 5.195, "b": 5.54, "c": 5.388, "beta": 96.7}, "sites": [["Sm", "2e", 0, 0.2355, 0.25], ["Ta", "2f", 0.5, 0.6905, 0.25], ["O", "4g", 0.255, 0.089, 0.6063], ["O", "4g", 0.2721, 0.4383, 0.99]], "relaxed_in": "r²SCAN", "starting_structure": "a calculated one from the Materials Project"}, "values": {"gap_slope_with_pressure_meV_per_GPa": 6.4, "gap_slope_with_log_volume_eV": -1.03, "least_direct_gap_slope_with_log_volume_eV": -2.62, "hydrostatic_bulk_modulus_GPa": 159}, "ground_state": {"method": "r²SCAN", "program": "our DFT code", "energy_above_hull_meV_per_atom": 0, "band_gap_eV": 4.53, "band_gap_with_spin_orbit_eV": 4.48, "magnetic_order_without_4f_moments": "none"}, "notes_on_the_results": {"notes": ["With 2% less and more volume (steps of 0.02 in ln V), and the shape and atoms relaxed, the pressure changes by +3.35 and −3.02 GPa, which is a bulk modulus of 159 GPa. Each 1% of volume changes a by 0.24%, b by 0.51% and c by 0.25%, and the angles too.", "The r²SCAN gap changes by +24 meV when squeezed and by −17 meV when stretched, so dE/d ln V is −1.03 eV and dE/dP is 6.4 meV per GPa.", "The least direct gap changes by +54 meV when squeezed and by −51 meV when stretched, so its dE/d ln V is −2.62 eV and its dE/dP is 16.5 meV per GPa."]}, "run_times": {"this_property": ["Our DFT code, r²SCAN relaxation in a fixed cell, 9 runs (12 atoms, 240 k-points): from 8 s (1 step) to 17 s (6 steps) on 16 vCPUs (AMD EPYC), summing to 2.1 min.", "Our DFT code, r²SCAN single point with band energies, 3 runs (12 atoms, bands at 83 k-points): from 19 s (72 k-points) to 42 s (60 k-points) on 4 vCPUs (AMD EPYC), summing to 1.7 min.", "Together these used 41 vCPU-minutes."]}}